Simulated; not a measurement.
{"formula": "Ta2NiRh", "space_group": "I4/mmm", "property": "relaxed structure and formation energy", "method": {"name": "r²SCAN", "program": "dft", "known_error": "On alloys and other crystals with few anions or none in our tests, it missed measured formation enthalpies by 0.05 eV per atom and volumes by 1.5% on average. Its competing phases and elements may have used any of our builds. Put on one zero, their energies agreed within 0.13 meV per atom in nine of ten, but about one magnetic run in fifty ended in another state."}, "notes": ["A learned potential took the relaxation's first steps, and DFT finished it. No distortion of lower symmetry was looked for, except any that an order of spins or orbitals brings, so the crystal may be unstable against one.", "The values with spin–orbit coupling rest on a further run, with no atom moved. All the others leave it out.", "The hull is built from a list of measured and predicted phases of these elements, in the same method. Most of those were relaxed by a learned potential and then loosely by DFT, which in a few left the potential's cell as it was.", "In our tests the cohesive energies of 22 transition metals missed by 0.4 eV per atom on average, and a compound carries its elements' errors in proportion.", "The states at the Fermi level are averaged over about 0.1 eV.", "The formation energy is relative to bcc Ta, ferromagnetic fcc Ni and fcc Rh.", "Our list of phases has no other structure of this formula, so none was compared."], "values": {"formation_energy_eV_per_atom": -0.316, "energy_above_hull_meV_per_atom": 94, "cohesive_energy_eV_per_atom": 6.82, "band_gap_eV": 0.0, "states_at_fermi_level_per_eV_per_atom": 0.7, "unenhanced_sommerfeld_coefficient_mJ_per_K2_per_mol_of_atoms": 1.65, "density_g_per_cm3": 14.64, "volume_Å3_per_atom": 14.84, "magnetic_order": "none", "formation_energy_with_spin_orbit_eV_per_atom": -0.317, "band_gap_with_spin_orbit_eV": 0.0, "states_at_fermi_level_with_spin_orbit_per_eV_per_atom": 0.7, "dimensions_of_bonding": 3, "is_polar": false, "nearest_neighbours_Å": {"Ta–Ni": 2.75, "Ta–Rh": 2.75}, "neighbours": {"Ta": "4 Ni at 2.75 Å, 4 Rh at 2.75 Å and 4 Ta at 2.78 Å [cuboctahedron]", "Ni": "8 Ta at 2.75 Å and 4 Rh at 2.78 Å [cuboctahedron]", "Rh": "8 Ta at 2.75 Å and 4 Ni at 2.78 Å [cuboctahedron]"}, "shortest_distances_of_other_pairs_Å": {"Ni–Ni": 3.93, "Rh–Rh": 3.93}, "lowest_mixture_of_other_formulas": [{"formula": "Ta3Rh", "space_group": "Pm-3n", "share_of_atoms": 0.467, "formation_energy_eV_per_atom": -0.364, "structure_is_by_analogy": true}, {"formula": "TaNi3", "space_group": "I4/mmm", "share_of_atoms": 0.333, "formation_energy_eV_per_atom": -0.341, "structure_is_from": "the Materials Project"}, {"formula": "TaRh2", "space_group": "I4_1/amd", "share_of_atoms": 0.2, "formation_energy_eV_per_atom": -0.633, "structure_is_from": "our own calculations"}], "energy_above_that_mixture_meV_per_atom": 94}, "structure": {"cell": {"a": 3.928, "c": 7.698}, "sites": [["Ta", "4d", 0, 0.5, 0.25], ["Ni", "2a", 0, 0, 0], ["Rh", "2b", 0, 0, 0.5]], "relaxed_in": "r²SCAN", "before_relaxation": {"source": "a calculated one from the Alexandria database", "space_group": "I4/mmm", "cell": {"a": 3.948, "c": 7.818}, "sites": [["Ta", "4d", 0, 0.5, 0.25], ["Ni", "2a", 0, 0, 0], ["Rh", "2b", 0, 0, 0.5]]}}, "notes_on_the_results": {"notes": ["No lower state came from starting with parallel or opposed spins."]}, "run_times": {"relaxation_and_ground_state": ["The learned potential PET-OMat, first guess at the structure, which DFT may not use (4 atoms): 9 s on 4 vCPUs (Intel Xeon).", "r²SCAN single point, 14 runs: from 6 s (4 atoms, 128 k-points, spin-polarised) to 22 s (8 atoms, 300 k-points, spin-polarised, light settings) on 4 vCPUs (Intel Xeon), summing to 3.2 min.", "r²SCAN relaxation (4 atoms, 600 k-points, 5 steps): 10 s on 4 vCPUs (Intel Xeon).", "r²SCAN relaxation (4 atoms, 3,456 k-points, 5 steps): 10 s on 16 vCPUs (Intel Xeon).", "r²SCAN single point with band energies (4 atoms, 800 k-points, bands at 301 k-points): 15 s on 4 vCPUs (Intel Xeon).", "r²SCAN single point with density of states (4 atoms, 15×15×15 k-mesh): 18 s on 4 vCPUs (Intel Xeon).", "r²SCAN+SOC single point with density of states (4 atoms, 15×15×15 k-mesh): 14 s on 16 vCPUs (Intel Xeon).", "Together these used 23 vCPU-minutes."]}}